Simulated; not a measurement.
{"formula": "Ca3Co4Sn13", "space_group": "Pm-3n", "property": "orbital make-up of the electronic states", "method": {"name": "r²SCAN, with Löwdin's projections of the states", "program": "our DFT code", "known_error": "In our tests on 61 crystals, our DFT code and VASP agreed within 0.05 eV on a centre and 1 point on a share nine times in ten, but another choice of orbitals often changes a share by 10 to 60% of itself, and typically moves a centre by 0.1 eV, or by 0.3 for an early metal's d and 0.7 for a metal's p."}, "notes": ["Our DFT code projects the states on free atoms' orbitals, made orthogonal by Löwdin's method, and our own script averages over energy, so counts and shares are approximate.", "A shell's centre is the mean energy of the middle 80% of its filled states, over all its element's atoms, and its marks are the means around their 10% and 90% points. Its count includes its share of the bonds, so a formally empty shell has one too.", "Energies are from the Fermi level, and states are counted down to −12 eV, or −17 for Sn 5s and Sn 5p. A shell may have gaps between its marks, so its centre is a mean and needn't be a level. Weight in a distant band can pull a mark far out, and the centre too.", "Densities of states are of both spins, and are converged to about 5%, except beside narrow peaks and in dips. Those at the Fermi level are averaged over about 0.1 eV, so beside a steep edge they take in its tail.", "The rest of the states lies in shells that aren't named, such as most elements' outer s, or in no orbital, as between the atoms. Most metals' empty p shells aren't projected on, so their neighbours' counts and shares take in part of that weight.", "The empty d shell of Ca is projected on for the shares, and not for the counts.", "The d shell of Ca is wide enough to take in part of the neighbours' states, so its weight at the Fermi level can be too high.", "These states are calculated without spin–orbit coupling, which would split Sn 5p.", "The remaining notes are on the crystal's structure and ground state.", "r²SCAN puts the magnetic metals Cr, Fe and Co too low in energy beside many of their compounds, so one that has been made can seem unstable, most of all where that element is among its competing phases. r²SCAN puts grey tin, the reference for Sn, about 0.1 eV per atom too far below white tin, the metal (against the real difference in Mehl et al., arXiv:2010.07168). So a metal's formation energy can be about 0.1 eV too high for each Sn atom, as our fit to measured intermetallics also finds, with a wide scatter. That changes its energy above the hull only where elemental Sn is a competing phase."], "values": {"filled_shells": {"Co 3d": {"electrons_per_atom": 8.1, "centre_eV": -1.53, "lower_mark_eV": -2.8, "upper_mark_eV": -0.8}, "Sn 5s": {"electrons_per_atom": 1.6, "centre_eV": -7.15, "lower_mark_eV": -10.1, "upper_mark_eV": -2.5}, "Sn 5p": {"electrons_per_atom": 2.7, "centre_eV": -3.2, "lower_mark_eV": -8.0, "upper_mark_eV": -0.7}}, "states_at_the_fermi_level_per_eV_per_atom": 0.54, "mean_states_per_eV_per_atom_in_ranges_from_the_fermi_level": {"−1.5 to 0 eV": 0.9, "−0.3 to 0 eV": 0.37, "0 to 0.3 eV": 0.48, "0 to 1.5 eV": 0.44}, "shares_at_the_fermi_level_percent": {"Sn 5p": 51, "Co 3d": 26, "Sn 5s": 10, "Ca 3d": 7, "the rest": 6}, "states_at_the_fermi_level_per_eV_per_atom_of_its_element": {"Ca 3d": 0.27, "Co 3d": 0.7, "Sn 5s": 0.08, "Sn 5p": 0.42}}, "structure": {"cell": {"a": 9.565}, "sites": [["Ca", "6c", 0.25, 0, 0.5], ["Co", "8e", 0.25, 0.25, 0.25], ["Sn", "2a", 0, 0, 0], ["Sn", "24k", 0, 0.1585, 0.3004]], "relaxed_in": "r²SCAN", "starting_structure": "a calculated one from the Materials Project"}, "ground_state": {"method": "r²SCAN", "program": "our DFT code", "energy_above_hull_meV_per_atom": 53, "magnetic_order": "none"}, "notes_on_the_results": {"notes": ["Within 1.5 eV of the Fermi level the density of states, per eV and atom and averaged over about 0.1 eV, is highest (1.68) at −1.10 eV. It stays above half of that from −2.18 to −0.68 eV, which reaches beyond those 1.5 eV. Within 1.5 eV of the Fermi level it is lowest (0.31) at +0.50 eV."]}, "run_times": {"this_property": ["Our DFT code, r²SCAN single point with density of states, 2 runs (40 atoms, 4×4×4 k-mesh, 7×7×7 k-mesh for the density of states): 71 to 86 s each on 16 vCPUs (AMD EPYC).", "Of these, the runs added for the analysis of the shells (methods run: r²SCAN) used 19 vCPU-minutes.", "Of these, the runs added for the analysis of the Fermi level (methods run: r²SCAN) used 23 vCPU-minutes.", "A calculation may also rest on runs that weren't added for it."]}}